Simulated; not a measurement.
{"formula": "Rb4SnBr6", "space_group": "R-3c", "property": "relaxed structure and formation energy", "method": {"name": "r²SCAN+rVV10", "program": "dft"}, "notes": ["A learned potential took the relaxation's first steps, and DFT finished it. No distortion of lower symmetry was looked for, except any that an order of spins or orbitals brings, so the crystal may be unstable against one.", "The values with spin–orbit coupling rest on a further run, with no atom moved. All the others leave it out.", "The hull is built from a list of measured and predicted phases of these elements, in the same method. Most of those were relaxed by a learned potential and then loosely by DFT, which in a few left the potential's cell as it was.", "A label such as Rb1 counts that element's sites, in the structure's order.", "The formation energy is relative to bcc Rb, grey Sn and solid Br₂.", "Our list of phases has no other structure of this formula, so none was compared.", "The gap of a halide in r²SCAN+rVV10 is typically 25 to 35% too narrow, by our tests.", "With spin–orbit coupling a gap in r²SCAN+rVV10 is usually too narrow, so it needn't be nearer the real one than the gap without."], "structure": {"cell": {"a": 13.134, "c": 16.335}, "sites": [["Rb", "6a", 0, 0, 0.25], ["Rb", "18e", 0.3821, 0, 0.25], ["Sn", "6b", 0, 0, 0], ["Br", "36f", 0.0336, 0.1989, 0.3943]], "relaxed_in": "r²SCAN+rVV10", "before_relaxation": {"source": "a calculated one from the Alexandria database", "space_group": "R-3c", "cell": {"a": 13.538, "c": 16.702}, "sites": [["Rb", "6a", 0, 0, 0.25], ["Rb", "18e", 0.3795, 0, 0.25], ["Sn", "6b", 0, 0, 0], ["Br", "36f", 0.0327, 0.1951, 0.3954]]}}, "values": {"formation_energy_eV_per_atom": -1.692, "energy_above_hull_meV_per_atom": 2, "cohesive_energy_eV_per_atom": 3.12, "band_gap_eV": 3.6, "gap_is_direct": false, "least_direct_gap_eV": 3.68, "density_g_per_cm3": 3.84, "volume_Å3_per_atom": 36.98, "magnetic_order": "none", "formation_energy_with_spin_orbit_eV_per_atom": -1.687, "band_gap_with_spin_orbit_eV": 3.45, "least_direct_gap_with_spin_orbit_eV": 3.46, "dimensions_of_bonding": 3, "is_polar": false, "nearest_neighbours_Å": {"Sn–Br": 2.98, "Rb–Br": 3.38}, "neighbours": {"Rb1": "6 Br at 3.38 Å [distorted RbBr₆ trigonal prism]", "Rb2": "8 Br at 3.51 to 3.64 Å", "Sn": "6 Br at 2.98 Å [SnBr₆ octahedron]", "Br": "1 Sn at 2.98 Å and 5 Rb at 3.38 to 3.64 Å"}, "lowest_mixture_of_other_formulas": [{"formula": "Rb3Sn2Br7", "space_group": "P2_1/c", "share_of_atoms": 0.545, "formation_energy_eV_per_atom": -1.453, "structure_is_by_analogy": true}, {"formula": "RbBr", "space_group": "Pm-3m", "share_of_atoms": 0.455, "formation_energy_eV_per_atom": -1.985, "structure_is_from": "the Materials Project"}], "energy_above_that_mixture_meV_per_atom": 2}, "notes_on_the_results": {"notes": ["The RbBr in the mixture lies 3 meV per atom below its usual form, which is in space group Fm-3m (COD 9009737).", "The relaxed crystal is itself among the listed phases, one built by analogy with a form of Rb₄PbBr₆.", "No moments survive from a start with parallel spins.", "The band gap is indirect, from the zone-boundary point k = (0, 0, 1.5) to Γ. The least direct gap lies at a point near k = (0, 0, 1.3). Here k is in the reciprocal axes of the conventional cell."], "on_the_method": {"known_error": "On compounds with a large volume per atom in our tests, it missed measured formation enthalpies by 0.06 eV per atom and volumes by 1.7% on average. Its competing phases and elements may have used any of our builds. Put on one zero, their energies agreed within 0.13 meV per atom in nine of ten, but about one magnetic run in fifty ended in another state."}}, "run_times": {"relaxation_and_ground_state": ["The learned potential PET-MAD, first guess at the structure, which DFT may not use (22 atoms): 11 s on 4 vCPUs (AMD EPYC).", "r²SCAN+rVV10 single point (22 atoms, 3×3×3 k-mesh, spin-polarised): 7 s on 16 vCPUs (AMD EPYC).", "r²SCAN+rVV10 single point (22 atoms, 3×3×3 k-mesh): 19 s on 4 vCPUs (Intel Xeon).", "r²SCAN+rVV10 relaxation, 2 runs (22 atoms): 11 s (3×3×3 k-mesh, 5 steps) and 12 s (54 k-points, 2 steps) on 16 vCPUs (Intel Xeon).", "r²SCAN+rVV10 single point with band energies, 2 runs (22 atoms, 3×3×3 k-mesh): 7 s (bands at 14 k-points) and 19 s (bands at 24 k-points) on 16 vCPUs.", "r²SCAN+rVV10+SOC single point with band energies, 2 runs (22 atoms, 3×3×3 k-mesh): 11 s (bands at 10 k-points) and 12 s (with a search for the band edges over many further k-points) on 16 vCPUs (AMD EPYC).", "Together these used 23 vCPU-minutes."]}}